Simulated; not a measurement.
{"fragment": "AlH2(EtCp)", "formula": "AlC7H11", "abbreviations": {"EtCp": "ethylcyclopentadienyl, C7H9"}, "face": "IrAl(110)", "about": "Part of a network of reactions for the thermal atomic layer deposition of IrAl on itself. The slab was cut from the crystal at rev-vdW-DF2's lattice (a = 3.006 Å), and is 6.5 Å thick, with its lowest 50% of atoms held and Al and Ir outermost. In rev-vdW-DF2 it had the lowest surface energy, by only 1 to 3%, of 8 endings of 5 low-index faces that aren't polar, each in its smallest cell, at chemical potentials midway between those of the film's equilibria with its two neighbouring solids. In rev-vdW-DF2's tests of this slab with Cl, CO and an adatom, a finer k-mesh than the energies' moved an energy of adsorption by up to 0.04 eV (2.2%), a wider cell (where the site was the same) by 0.02 eV (1.0%), and more held layers by 0.08 eV (4.1%), where the percentages are of those energies' mean size.", "method": "Plane-wave PAW DFT. rev-vdW-DF2 made the structures and vibrations, from starts that learned potentials proposed, and r²SCAN+rVV10, optB88-vdW and RPBE are single points on those structures. optB88-vdW is close kin to rev-vdW-DF2, so their agreement shows little, and RPBE has no dispersion, so it binds large fragments too weakly. A star marks what is adsorbed. Each fragment is alone in its cell on a clean face, where a film that grows is crowded and rough. Energies are electronic, with no zero-point energy unless they say so. The slab is Al32Ir32, with its lowest 32 atoms held, in a cell of 1.02 nm² by 25 Å, with a dipole correction. Its k-mesh is 2×2 shifted for structures and 3×3 for energies, which are extrapolated from a Gaussian smearing of 0.2 eV. Each energy had a search for lower electronic states. rev-vdW-DF2's also tested for a magnet, and the other methods have spin only where it found one. Free molecules and solids were relaxed in rev-vdW-DF2 too, in cells and meshes of their own, and each method has one cutoff for them and the slab. Atoms count as bonded within 1.22 times the sum of their covalent radii plus 0.1 Å, and hollows of different stacking aren't told apart. Wavenumbers are with the slab held still, so by the reduced mass the stretch of a bond to one of its atoms is too low, by up to about half where that atom is much the lighter.", "search": "The learned potential PET-MAD relaxed 112 starts, which were made by docking it at random sites. It then tried 96 changes to the lowest. Another learned potential relaxed 144 more starts. DFT relaxed 7 of the proposed structures.", "known_errors": ["Against 9 binding energies of H, O and small molecules on Ru, Rh and Ir, derived from measurements, the mean absolute error was 0.33 eV (29% of the mean size) in rev-vdW-DF2, 0.49 (43%) in r²SCAN+rVV10, 0.33 (29%) in optB88-vdW and 0.29 (25%) in RPBE. In rev-vdW-DF2, all of them were too strong. RPBE's error is mostly that of NH₃ and two alkanes, which it binds too weakly or not at all. In rev-vdW-DF2, 7 differences between them of over 0.2 eV (0.61 on average) were 25% off, and 100% had the right sign. So rev-vdW-DF2 missed our pass mark (0.2 eV and 25%, with differences under 50% off and 85% right in sign). Trends between faces are barely tested. No measured case had a halogen, a precursor or a large ligand, or was on Mo or a compound.", "In all 26 whole reactions that were checked against tabulated enthalpies (of metal halides, carbonyls and RuO₄), all four methods put the way from the gaseous precursor to the film too far uphill, by a mean 1.6 to 1.9 eV a molecule (47% to 57% of the mean size). Their spread doesn't show this error, and how it's shared among the steps is unknown.", "A random 75 early fragments were searched again, about three times as hard and from another seed. In rev-vdW-DF2 that found a state over 0.1 eV lower (3% of a mean formation energy) in 6 of them, by at most 0.8 eV. The larger ones among them had had about 50 to 65 starts on PET-MAD, where later ones have 112."], "first_starts_that_became_something_else_on_PET-MAD": {"AlH(EtCp)* + H*": 48, "Al(EtCp)* + 2 H*": 34}, "adsorption_energy_eV": {"reaction": "AlH2(EtCp)(g) → AlH2(EtCp)*", "rev-vdW-DF2": -3.37, "r²SCAN+rVV10": -3.84, "optB88-vdW": -3.24, "RPBE": -1.89, "range": "1.95 eV, 63% of their mean size (0.60 eV without RPBE)", "signs": "agree"}, "formation_energy_eV": {"reaction": "Al(solid) + 7 CH4(g) → AlH2(EtCp)* + 8.5 H2(g)", "rev-vdW-DF2": 4.35, "r²SCAN+rVV10": 4.88, "optB88-vdW": 4.3, "RPBE": 6.77, "range": "2.47 eV, 49% of their mean size (0.58 eV without RPBE)", "signs": "agree"}, "desorption": {"about": "Whole, by detailed balance with an ideal gas, assuming that every collision sticks with no barrier, on 15 sites a nm². It may react sooner. The adsorbate's atoms vibrate harmonically on a rigid slab, with imaginary modes and those under 50 cm⁻¹ raised to that, which understates the entropy of what is loosely bound.", "°C": [200, 300, 400], "rev-vdW-DF2_zero_point_change_on_adsorbing_eV": -0.0, "free_energy_of_adsorption_at_10_Pa_eV": {"rev-vdW-DF2": [-1.97, -1.68, -1.4], "r²SCAN+rVV10": [-2.44, -2.15, -1.87], "optB88-vdW": [-1.84, -1.55, -1.27], "RPBE": [-0.48, -0.2, 0.08]}, "log10_rate_constant_per_s": {"rev-vdW-DF2": [-17.1, -11.0, -6.7], "r²SCAN+rVV10": [-22.1, -15.1, -10.2], "optB88-vdW": [-15.7, -9.8, -5.7], "RPBE": [-1.3, 2.1, 4.4], "range": [20.8, 17.2, 14.6], "range_without_RPBE": [6.4, 5.3, 4.5]}}, "in_rev-vdW-DF2": {"bonded": "Al to 2 Al and 2 Ir; C to 1 Ir; H to 1 Ir", "bonds_to_the_slab_Å": {"Al1–Ir(s)": [2.46, 2.55], "Al1–Al(s)": [2.88, 3.02], "C14–Ir(s)": [2.27], "H18–Ir(s)": [1.64]}, "own_bonds_Å": {"C2–C6": 1.52, "C6–C9": 1.5, "Al1–C10": 2.47, "C9–C10": 1.46, "C10–C12": 1.4, "C12–C14": 1.45, "C9–C16": 1.38, "C14–C16": 1.47, "Al1–H19": 1.59}, "bader_charge_e": 0.68, "bader_charges_e": {"Al1": 1.99, "C2": 0.02, "C6": 0.06, "C9": -0.03, "C10": -0.29, "C12": -0.08, "C14": -0.12, "C16": -0.16}, "work_function_eV": {"clean": 5.22, "with_it": 4.43}, "d_band_centre_of_the_bonded_atoms_when_clean_eV": -1.69, "largest_move_of_a_slab_atom_Å": 0.16, "wavenumbers_cm-1": "36 52 71 96 108 139 165 196 200 233 259 311 330 372 412 485 566 588 601 609 621 713 724 751 802 816 855 896 975 986 1014 1031 1050 1060 1161 1200 1244 1265 1317 1349 1363 1391 1407 1443 1449 1503 1837 1944 2901 2916 2924 2986 3003 3013 3067 3099 3102", "poses_and_their_eV_above_it_on_the_structures_mesh": [["Al to 2 Al and 2 Ir; C to 1 Ir; H to 1 Ir", 0.0], ["Al to 2 Al and 2 Ir; H to 1 Ir; H to 1 Al", 0.09], ["Al to 2 Al and 2 Ir; H to 1 Ir; H to 1 Al", 0.12]], "structure_Å": "Al1 0.00 0.00 1.87; C2 1.85 4.02 3.81; H3 2.80 3.91 4.36; H4 1.31 4.87 4.24; H5 2.10 4.26 2.76; C6 1.03 2.73 3.90; H7 1.62 1.89 3.48; H8 0.86 2.45 4.95; C9 -0.30 2.79 3.21; C10 -1.26 1.70 3.15; H11 -1.24 0.82 3.80; C12 -2.43 2.17 2.53; H13 -3.38 1.65 2.48; C14 -2.22 3.54 2.11; H15 -3.03 4.25 2.31; C16 -0.87 3.88 2.57; H17 -0.46 4.89 2.55; H18 1.64 1.25 1.41; H19 0.70 -0.48 3.22; Al(s) -1.67 1.24 -0.13; Al(s) 1.92 -1.26 -0.10; Ir(s) -0.72 -1.20 -0.15; Ir(s) 0.99 1.29 -0.10; Ir(s) -2.48 3.70 -0.15"}, "doubts": ["Some of these results are doubtful; see the notes after them."], "notes_on_the_results": {"doubts": ["It is 0.12 eV higher in rev-vdW-DF2 in the lowest pose found with no bond past the usual limit.", "It has a pose 0.74 eV lower in rev-vdW-DF2 that counts as broken, though its Al–H distance is only 2.25 Å, so its energy depends on where a bond is taken to end.", "In DFT 2 of its 7 starts didn't stay whole, and the lowest of those became Al(EtCp)* + 2 H*, so this minimum may be a high and short-lived one, whose energy is no guide to how strongly the face binds it."]}, "run_times": ["a search for a fragment's poses with the learned potential PET-MAD (83 atoms): 709 s on 16 vCPUs (Intel Xeon).", "relaxations with a learned potential, and not DFT (83 atoms): 30 s on one shared H100.", "rev-vdW-DF2 relaxation of a slab, 8 runs (64 to 83 atoms): 18 to 769 s each on 16 vCPUs (AMD EPYC, Intel Xeon).", "rev-vdW-DF2 single point on a slab, with a search for lower electronic states, 4 runs (64 to 83 atoms): 13 to 190 s each on 16 vCPUs (AMD EPYC).", "r²SCAN+rVV10 single point on a slab, with a search for lower electronic states, 2 runs (64 to 83 atoms): 79 to 100 s each on 16 vCPUs (AMD EPYC).", "optB88-vdW single point on a slab, with a search for lower electronic states, 2 runs (64 to 83 atoms): 30 to 60 s each on 16 vCPUs (AMD EPYC, Intel Xeon).", "RPBE single point on a slab, with a search for lower electronic states, 2 runs (64 to 83 atoms): 19 to 40 s each on 16 vCPUs (AMD EPYC, Intel Xeon).", "rev-vdW-DF2 force constants of an adsorbate by finite differences in the DFT code, 4 runs (83 atoms): 281 to 630 s each on 16 vCPUs (AMD EPYC, Intel Xeon)."]}